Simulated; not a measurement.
{"formula": "Cs3Mn2SnBr9", "space_group": "P-3m1", "property": "band gap", "method": {"name": "HSE06, without phonons or spin–orbit coupling, but for the values that name the coupling", "program": "dft", "known_error": "We have no test on such magnets, and in our tests on 44 magnetic insulators of 3d metals HSE06 missed the measured gap by 0.7 eV on average."}, "notes": ["Excitations within a partly filled d shell can absorb light far below this gap.", "That is with the moments along c, and is only an estimate, since a magnet's band edges may be other states in the two methods.", "The remaining notes are on the crystal's structure and ground state.", "r²SCAN+U+rVV10 can choose the wrong magnetic order, or give one to a crystal that really has none."], "caution": "The crystal's structure or ground state is in some doubt; see the notes after the results.", "values": {"band_gap_eV": 2.95, "gap_type": "indirect", "valence_top_at": "K", "conduction_bottom_at": "A", "least_direct_gap_eV": 3.4, "least_direct_gap_at": "H", "band_gap_with_spin_orbit_eV": 2.88, "sizes_of_the_largest_moments_within_atomic_spheres_μB": {"Mn": 4.53}}, "structure": {"cell": {"a": 7.775, "c": 9.558}, "sites": [["Cs", "1a", 0, 0, 0], ["Cs", "2d", "1/3", "2/3", 0.3321], ["Mn", "2d", "1/3", "2/3", 0.8442], ["Sn", "1b", 0, 0, 0.5], ["Br", "3e", 0.5, 0, 0], ["Br", "6i", 0.1738, 0.8262, 0.6783]], "relaxed_in": "r²SCAN+U+rVV10 (U = 1.7 eV on Mn)", "starting_structure": "a calculated one from the Alexandria database"}, "ground_state": {"method": "r²SCAN+U+rVV10", "program": "dft", "energy_above_hull_meV_per_atom": 20, "band_gap_eV": 2.53, "band_gap_with_spin_orbit_eV": 2.46, "magnetic_order": "antiferromagnetic"}, "notes_on_the_results": {"notes": ["The gap with spin–orbit coupling is HSE06's, less the 0.07 eV that the coupling takes from the gap in r²SCAN+U+rVV10 on this structure.", "The remaining notes are on the crystal's structure and ground state.", "In rougher runs, whose k-points may differ, another magnetic order lies only 1.5 meV per Mn above the one that is given, and has a gap in r²SCAN+U+rVV10 that is about 0.4 eV narrower."]}, "run_times": {"this_property": ["HSE06 single point with band energies (15 atoms, 18 k-points, bands at 4 k-points, spin-polarised): 1.8 min on 16 vCPUs (Intel Xeon).", "PBEsol+U single point (15 atoms, 9 k-points, spin-polarised): 13 s on 4 vCPUs (Intel Xeon).", "HSE06 single point (15 atoms, 18 k-points, spin-polarised): 33 s on 16 vCPUs (Intel Xeon).", "Together these used 39 vCPU-minutes."]}}